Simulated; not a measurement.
{"material": "Ni₂Si on AlN(0001)", "family": "contacts to nitride semiconductors", "design": {"semiconductor": "AlN", "face": "(0001)", "contact": "Ni2Si"}, "name": "Ni₂Si on AlN(0001)", "semiconductor": "AlN", "semiconductor_face": "(0001)", "contact": "Ni2Si", "contact_structure": "Co₂Si type", "contact_space_group": "Pnma", "spin": "none, so any magnetic order is left out", "terminating_element": null, "segregated_element": null, "method": "Periodic cells of alternating semiconductor and contact, each with two interfaces and its own orientation of the contact, which takes the strain. The learned potential PET-MAD chose each cell's endings and arrangement. Our DFT code then relaxed all but the semiconductor's middle in r²SCAN (PAW, 480 eV). A barrier joins r²SCAN's Fermi level to the bulk's HSE06 band edges through the electrostatic potential in that middle, with spin–orbit coupling in the valence edge. It is the named face's, and the interface energy is the mean of that face's and the opposite one's. The interface energy is against the bulk semiconductor and the strained contact, whose strain energy is the learned potential's, at the chemical potentials given, which are in the middle of any range that is left free, and against the pure element for any added atoms. That with no reservoir has each cell at the potentials that favour it least, of those that the two crystals allow. A relaxation has settled once its forces are under 0.12 eV/Å and the next step promises under 0.03 eV, or once they are under 0.35 eV/Å and two steps have gained under 0.03 eV.", "check_against_measurements": {"summary": "This method failed its comparison with measurements on such contacts. Against published electron barriers of 13 contacts on GaN and AlN, it was 1.16 eV off (root mean square), though studies of n-type and p-type layers differ by more than that among themselves. Within one study, the difference between two contacts was 1.00 eV off, which is worse than the 0.42 eV of predicting none. AlGaN₂, BN, most compounds and interface energies are unchecked. That comparison came before the search was made to favour stoichiometric faces, and a rerun of most of its cases was still worse than predicting none. The calculated gaps of GaN and AlN are 3.15 and 5.61 eV, against a measured 3.43 (Liu et al., MRS Proceedings) and 6.02 (Physical Review B 82, 075208, 2010). So these values are this method's, and aren't known to be a real contact's.", "properties": {}}, "notes": ["with one cell, the barrier is that of the arrangement found, and another search could give a different one", "on this polar face the barrier is rough, as the potential's slope in the semiconductor's middle is followed in a straight line to the face", "every interface is clean and at 0 K; the search lets the outer 3 to 4 Å of each crystal mix, which for a reactive metal can take up most or all of the contact, as that may be only 11 Å thick", "the search is short and can miss the lowest arrangement, and the barriers have no image lowering or band bending", "the k-mesh is shifted to leave out the zone's centre, so states at a band's very edge aren't sampled; a negative barrier means that the Fermi level lies in the band, and its size is rough", "VASP supplied the band edges' small steps from the k-mesh to the true extrema, and the spin–orbit shift", "in choosing the cells, any more or less N than a stoichiometric face has was priced at whichever end of the semiconductor's range of chemical potentials favours it least", "the search could add or remove outer atoms, so the element that meets the contact needn't be the one that usually ends this face"], "electron_barrier_eV": 2.66, "hole_barrier_eV": 2.95, "hse06_band_gap_eV": 5.61, "interface_energy_J_per_m2": 2.52, "interface_energy_with_no_reservoir_J_per_m2": 2.86, "values_are": "means over the cells", "cells_without_a_result": 0, "barrier_standard_error_eV": 0.27, "barrier_standard_error_is": "from the 0.27 eV by which such a contact's cells usually scatter", "chemical_potentials_against_the_elements_eV": {"Al": -1.63, "N": -1.63, "Ni": -0.4, "Si": -0.79}, "cells": [{"contact_face": "(011)", "contact_strains_percent": [1.9, -5.6], "area_angstrom2": 75.2, "formula": "Al81N81Ni56Si32", "electron_barrier_eV": 2.66, "hole_barrier_eV": 2.95, "interface_energy_J_per_m2": 2.52, "rough_electron_barrier_at_the_opposite_face_eV": 2.23, "k_mesh": [4, 4, 1], "largest_force_eV_per_angstrom": 0.03, "relaxation_settled": true, "thickest_mixed_layer_angstrom": 0.0, "contact_atoms": 88, "contact_atoms_over_3.6_angstrom_from_the_semiconductors": 58, "structure_from_the_learned_potential": {"lattice_angstrom": [[9.318, 0.0, 0.0], [-4.659, 8.069, 0.0], [-2.358, 3.804, 35.783]], "species": ["Ni", "Ni", "Ni", "Ni", "Ni", "Ni", "Ni", "Ni", "Ni", "Ni", "Ni", "Si", "Ni", "Si", "Si", "Ni", "Si", "Si", "Si", "Ni", "Ni", "Si", "Si", "N", "N", "N", "N", "N", "N", "N", "N", "N", "Al", "Al", "Al", "Al", "Al", "Al", "Al", "Al", "Al", "N", "N", "N", "N", "N", "N", "N", "N", "N", "Al", "Al", "Al", "Al", "Al", "Al", "Al", "Al", "Al", "N", "N", "N", "N", "N", "N", "N", "N", "N", "Al", "Al", "Al", "Al", "Al", "Al", "Al", "Al", "Al", "N", "N", "N", "N", "N", "N", "N", "N", "N", "Al", "Al", "Al", "Al", "Al", "Al", "Al", "Al", "Al", "N", "N", "N", "N", "N", "N", "N", "N", "N", "Al", "Al", "Al", "Al", "Al", "Al", "Al", "Al", "Al", "N", "N", "N", "N", "N", "N", "N", "N", "N", "Al", "Al", "Al", "Al", "Al", "Al", "Al", "Al", "Al", "N", "N", "N", "N", "N", "N", "N", "N", "N", "Al", "Al", "Al", "Al", "Al", "Al", "Al", "Al", "Al", "N", "N", "N", "N", "N", "N", "N", "N", "N", "Al", "Al", "Al", "Al", "Al", "Al", "Al", "Al", "Al", "N", "N", "N", "N", "N", "N", "N", "N", "N", "Al", "Al", "Al", "Al", "Al", "Al", "Al", "Al", "Al", "Ni", "Ni", "Ni", "Ni", "Si", "Si", "Si", "Ni", "Ni", "Si", "Ni", "Si", "Si", "Si", "Si", "Ni", "Ni", "Ni", "Ni", "Ni", "Ni", "Ni", "Ni", "Ni", "Ni", "Ni", "Ni", "Ni", "Ni", "Si", "Si", "Si", "Si", "Si", "Si", "Si", "Si", "Ni", "Ni", "Ni", "Ni", "Ni", "Ni", "Ni", "Ni", "Ni", "Ni", "Ni", "Ni", "Ni", "Ni", "Ni", "Ni", "Si", "Si", "Si", "Si", "Si", "Si", "Si", "Si", "Ni", "Ni", "Ni", "Ni"], "cartesian_positions_angstrom": [[5.562, 4.602, -14.548], [0.608, 4.986, -14.544], [2.953, 0.988, -14.494], [7.755, 0.396, -14.398], [1.48, 2.838, -14.389], [6.277, 2.331, -14.066], [-0.856, 6.803, -14.05], [4.239, 6.484, -13.62], [-1.507, 4.462, -13.366], [1.732, 6.65, -13.22], [3.559, 3.227, -13.238], [4.894, 0.519, -13.214], [-0.348, 2.057, -13.136], [-2.867, 6.557, -13.136], [0.072, 5.499, -12.225], [2.87, 0.303, -12.16], [3.21, 5.186, -12.134], [-0.0, 0.116, -12.15], [1.708, 2.316, -12.145], [5.651, 4.698, -12.121], [6.738, 0.759, -12.072], [7.399, 2.925, -11.875], [4.979, 2.511, -11.799], [0.008, 5.425, -10.412], [3.096, 5.332, -10.334], [1.565, 2.671, -10.343], [4.647, 8.064, -10.346], [6.282, 0.052, -10.237], [6.15, 5.341, -10.244], [-1.576, 8.065, -10.243], [-1.549, 2.781, -10.138], [4.674, 2.604, -10.073], [0.032, 7.252, -9.752], [-3.103, 7.134, -9.731], [1.531, 4.473, -9.72], [3.095, 7.156, -9.706], [-0.001, 1.799, -9.684], [-1.581, 4.589, -9.648], [4.661, 4.46, -9.62], [3.082, 1.731, -9.609], [6.266, 1.757, -9.519], [1.538, 4.478, -7.838], [0.014, 7.174, -7.831], [-3.119, 7.168, -7.813], [3.119, 7.151, -7.811], [0.003, 1.789, -7.808], [-1.539, 4.518, -7.772], [4.639, 4.471, -7.749], [3.087, 1.791, -7.744], [6.232, 1.795, -7.68], [-1.558, 8.05, -7.189], [4.662, 8.059, -7.18], [0.007, 5.402, -7.173], [6.2, 5.389, -7.17], [3.095, 5.372, -7.168], [1.564, 8.049, -7.165], [1.543, 2.691, -7.162], [-1.533, 2.714, -7.151], [4.649, 2.682, -7.135], [-0.002, 0.0, -5.29], [-1.541, 2.698, -5.271], [-3.109, 5.379, -5.28], [3.107, -0.009, -5.291], [1.547, 2.694, -5.282], [0.007, 5.384, -5.287], [6.215, -0.011, -5.278], [4.654, 2.686, -5.258], [3.097, 5.376, -5.285], [3.106, 7.169, -4.671], [6.216, 1.791, -4.678], [4.656, 4.482, -4.672], [-3.106, 7.172, -4.676], [0.0, 1.792, -4.668], [-1.551, 4.49, -4.673], [0.001, 7.174, -4.671], [3.102, 1.787, -4.675], [1.55, 4.484, -4.666], [3.106, 7.173, -2.781], [6.212, 1.793, -2.781], [4.659, 4.483, -2.781], [-3.106, 7.173, -2.781], [0.0, 1.793, -2.781], [-1.553, 4.483, -2.781], [0.0, 7.173, -2.781], [3.106, 1.793, -2.781], [1.553, 4.483, -2.781], [0.0, 0.0, -2.193], [-1.553, 2.69, -2.193], [-3.106, 5.38, -2.193], [3.106, 0.0, -2.193], [1.553, 2.69, -2.193], [0.0, 5.38, -2.193], [6.212, 0.0, -2.193], [4.659, 2.69, -2.193], [3.106, 5.38, -2.193], [0.0, 0.0, -0.294], [-1.553, 2.69, -0.294], [-3.106, 5.38, -0.294], [3.106, 0.0, -0.294], [1.553, 2.69, -0.294], [0.0, 5.38, -0.294], [6.212, 0.0, -0.294], [4.659, 2.69, -0.294], [3.106, 5.38, -0.294], [3.106, 7.173, 0.294], [6.212, 1.793, 0.294], [4.659, 4.483, 0.294], [-3.106, 7.173, 0.294], [0.0, 1.793, 0.294], [-1.553, 4.483, 0.294], [0.0, 7.173, 0.294], [3.106, 1.793, 0.294], [1.553, 4.483, 0.294], [3.106, 7.173, 2.193], [6.212, 1.793, 2.193], [4.659, 4.483, 2.193], [-3.106, 7.173, 2.193], [0.0, 1.793, 2.193], [-1.553, 4.483, 2.193], [0.0, 7.173, 2.193], [3.106, 1.793, 2.193], [1.553, 4.483, 2.193], [0.0, 0.0, 2.781], [-1.553, 2.69, 2.781], [-3.106, 5.38, 2.781], [3.106, 0.0, 2.781], [1.553, 2.69, 2.781], [0.0, 5.38, 2.781], [6.212, 0.0, 2.781], [4.659, 2.69, 2.781], [3.106, 5.38, 2.781], [-0.002, -0.001, 4.684], [-1.557, 2.685, 4.689], [-3.108, 5.382, 4.683], [3.109, 0.002, 4.69], [1.554, 2.693, 4.686], [0.004, 5.38, 4.69], [6.213, -0.002, 4.7], [4.658, 2.692, 4.691], [3.105, 5.381, 4.69], [3.112, 7.17, 5.27], [6.206, 1.793, 5.265], [4.658, 4.487, 5.265], [-3.107, 7.176, 5.258], [0.004, 1.791, 5.256], [-1.555, 4.484, 5.247], [-0.002, 7.171, 5.268], [3.103, 1.797, 5.267], [1.557, 4.482, 5.273], [-1.556, 4.483, 7.146], [0.005, 1.79, 7.16], [-3.105, 7.181, 7.162], [3.1, 1.801, 7.18], [4.661, 4.492, 7.178], [6.199, 1.791, 7.193], [1.559, 4.485, 7.195], [-0.002, 7.168, 7.196], [3.116, 7.171, 7.197], [-1.542, 2.694, 7.7], [1.559, 8.06, 7.721], [-0.012, 5.36, 7.73], [-3.096, 5.392, 7.728], [3.093, 0.01, 7.743], [4.64, 2.708, 7.744], [0.016, 0.009, 7.754], [1.544, 2.686, 7.762], [3.116, 5.377, 7.773], [7.77, 2.686, 9.597], [-3.072, 5.411, 9.634], [-0.042, 5.341, 9.663], [3.101, 0.014, 9.663], [1.563, 8.05, 9.677], [1.526, 2.686, 9.683], [4.638, 2.72, 9.679], [0.04, 0.017, 9.689], [3.125, 5.369, 9.719], [6.205, 1.838, 10.115], [-0.032, 7.13, 10.15], [1.533, 4.488, 10.263], [3.176, 7.16, 10.283], [-1.586, 4.436, 10.278], [3.092, 1.81, 10.303], [4.733, 4.51, 10.301], [-3.079, 7.176, 10.32], [-0.038, 1.817, 10.324], [6.146, 0.039, 11.774], [8.636, 0.352, 12.469], [6.35, 4.31, 12.482], [0.952, 5.533, 12.594], [4.702, 5.94, 12.68], [6.985, 1.995, 12.663], [1.916, 3.432, 12.724], [-0.379, 3.109, 12.757], [3.2, 1.521, 12.74], [-0.503, 7.474, 12.763], [-2.745, 7.157, 12.901], [4.611, 3.178, 13.55], [-1.186, 5.166, 13.58], [1.078, 1.178, 13.595], [2.364, 7.141, 13.614], [3.062, 5.005, 13.941], [5.376, 1.01, 13.92], [4.635, 7.226, 14.62], [6.984, 3.182, 14.644], [0.274, 6.686, 14.79], [2.581, 2.684, 14.843], [0.76, 4.3, 14.845], [5.402, 4.974, 14.909], [3.133, 0.283, 14.913], [7.704, 0.922, 14.946], [2.5, 6.56, 15.876], [4.834, 2.529, 15.846], [-1.406, 5.143, 15.872], [0.924, 1.108, 15.873], [-0.548, 2.822, 15.994], [-2.889, 6.856, 15.983], [3.244, 4.419, 16.123], [5.554, 0.373, 16.097], [6.174, 4.055, 16.907], [8.51, -0.005, 16.911], [0.647, 5.513, 16.887], [2.982, 1.497, 16.892], [1.479, 3.275, 17.103], [-0.842, 7.281, 17.106], [6.956, 1.913, 17.132], [4.647, 5.928, 17.162], [-0.868, 3.931, 18.009], [-3.176, 7.98, 18.014], [1.73, 7.566, 18.032], [4.086, 3.546, 18.034], [2.455, 5.305, 18.298], [4.797, 1.274, 18.266], [-0.112, 1.689, 18.254], [-2.418, 5.722, 18.318], [3.963, 7.356, 19.148], [6.302, 3.376, 19.165], [0.112, 5.946, 19.146], [2.466, 1.962, 19.112], [0.99, 3.676, 19.345], [-1.298, 7.738, 19.311], [4.769, 5.251, 19.435], [7.076, 1.245, 19.348], [-1.779, 4.854, 20.427], [0.702, 0.872, 20.208], [2.096, 6.449, 20.324], [4.529, 2.337, 20.306], [3.015, 4.079, 20.397], [5.339, 0.199, 20.47], [-0.87, 2.758, 20.413], [-3.202, 6.802, 20.424]]}, "structure_relaxed_in_r2scan": {"lattice_angstrom": [[9.318, 0.0, 0.0], [-4.659, 8.069, 0.0], [-2.387, 3.776, 35.79]], "species": ["Ni", "Ni", "Ni", "Ni", "Ni", "Ni", "Ni", "Ni", "Ni", "Ni", "Ni", "Si", "Ni", "Si", "Si", "Ni", "Si", "Si", "Si", "Ni", "Ni", "Si", "Si", "N", "N", "N", "N", "N", "N", "N", "N", "N", "Al", "Al", "Al", "Al", "Al", "Al", "Al", "Al", "Al", "N", "N", "N", "N", "N", "N", "N", "N", "N", "Al", "Al", "Al", "Al", "Al", "Al", "Al", "Al", "Al", "N", "N", "N", "N", "N", "N", "N", "N", "N", "Al", "Al", "Al", "Al", "Al", "Al", "Al", "Al", "Al", "N", "N", "N", "N", "N", "N", "N", "N", "N", "Al", "Al", "Al", "Al", "Al", "Al", "Al", "Al", "Al", "N", "N", "N", "N", "N", "N", "N", "N", "N", "Al", "Al", "Al", "Al", "Al", "Al", "Al", "Al", "Al", "N", "N", "N", "N", "N", "N", "N", "N", "N", "Al", "Al", "Al", "Al", "Al", "Al", "Al", "Al", "Al", "N", "N", "N", "N", "N", "N", "N", "N", "N", "Al", "Al", "Al", "Al", "Al", "Al", "Al", "Al", "Al", "N", "N", "N", "N", "N", "N", "N", "N", "N", "Al", "Al", "Al", "Al", "Al", "Al", "Al", "Al", "Al", "N", "N", "N", "N", "N", "N", "N", "N", "N", "Al", "Al", "Al", "Al", "Al", "Al", "Al", "Al", "Al", "Ni", "Ni", "Ni", "Ni", "Si", "Si", "Si", "Ni", "Ni", "Si", "Ni", "Si", "Si", "Si", "Si", "Ni", "Ni", "Ni", "Ni", "Ni", "Ni", "Ni", "Ni", "Ni", "Ni", "Ni", "Ni", "Ni", "Ni", "Si", "Si", "Si", "Si", "Si", "Si", "Si", "Si", "Ni", "Ni", "Ni", "Ni", "Ni", "Ni", "Ni", "Ni", "Ni", "Ni", "Ni", "Ni", "Ni", "Ni", "Ni", "Ni", "Si", "Si", "Si", "Si", "Si", "Si", "Si", "Si", "Ni", "Ni", "Ni", "Ni"], "cartesian_positions_angstrom": [[5.596, 4.62, -14.539], [0.653, 5.004, -14.555], [2.977, 1.006, -14.502], [7.819, 0.4, -14.402], [1.474, 2.832, -14.376], [6.267, 2.31, -14.047], [-0.849, 6.805, -14.001], [4.236, 6.482, -13.566], [-1.452, 4.448, -13.351], [1.731, 6.644, -13.176], [3.545, 3.211, -13.196], [4.892, 0.522, -13.187], [-0.346, 2.082, -13.083], [-2.867, 6.536, -13.139], [0.073, 5.497, -12.214], [2.862, 0.301, -12.146], [3.217, 5.166, -12.114], [0.011, 0.132, -12.141], [1.715, 2.289, -12.131], [5.667, 4.679, -12.107], [6.76, 0.767, -12.069], [7.393, 2.937, -11.85], [4.999, 2.5, -11.79], [0.008, 5.432, -10.397], [3.098, 5.33, -10.303], [1.56, 2.673, -10.319], [4.654, 8.065, -10.323], [6.292, 0.052, -10.189], [6.145, 5.347, -10.184], [-1.573, 8.066, -10.201], [-1.559, 2.791, -10.096], [4.671, 2.595, -10.055], [0.039, 7.258, -9.749], [-3.104, 7.138, -9.724], [1.53, 4.475, -9.719], [3.105, 7.153, -9.707], [-0.008, 1.803, -9.691], [-1.582, 4.597, -9.642], [4.659, 4.453, -9.621], [3.076, 1.735, -9.611], [6.265, 1.759, -9.514], [1.535, 4.48, -7.818], [0.015, 7.177, -7.806], [-3.12, 7.172, -7.786], [3.125, 7.148, -7.79], [0.001, 1.789, -7.791], [-1.538, 4.523, -7.747], [4.637, 4.465, -7.73], [3.086, 1.793, -7.727], [6.23, 1.798, -7.659], [-1.558, 8.052, -7.195], [4.662, 8.061, -7.18], [0.007, 5.405, -7.171], [6.197, 5.389, -7.18], [3.096, 5.37, -7.171], [1.569, 8.05, -7.174], [1.541, 2.691, -7.166], [-1.532, 2.717, -7.158], [4.647, 2.68, -7.138], [-0.002, 0.002, -5.278], [-1.542, 2.7, -5.264], [-3.111, 5.38, -5.274], [3.107, -0.008, -5.283], [1.546, 2.696, -5.273], [0.007, 5.386, -5.275], [6.216, -0.01, -5.272], [4.654, 2.686, -5.249], [3.096, 5.376, -5.274], [3.107, 7.17, -4.678], [6.217, 1.791, -4.687], [4.656, 4.482, -4.68], [-3.106, 7.172, -4.684], [-0.001, 1.794, -4.675], [-1.552, 4.492, -4.681], [0.002, 7.176, -4.678], [3.101, 1.787, -4.682], [1.55, 4.484, -4.672], [3.106, 7.173, -2.781], [6.212, 1.793, -2.781], [4.659, 4.483, -2.781], [-3.106, 7.173, -2.781], [0.0, 1.793, -2.781], [-1.553, 4.483, -2.781], [0.0, 7.173, -2.781], [3.106, 1.793, -2.781], [1.553, 4.483, -2.781], [0.0, 0.0, -2.193], [-1.553, 2.69, -2.193], [-3.106, 5.38, -2.193], [3.106, 0.0, -2.193], [1.553, 2.69, -2.193], [0.0, 5.38, -2.193], [6.212, 0.0, -2.193], [4.659, 2.69, -2.193], [3.106, 5.38, -2.193], [0.0, 0.0, -0.294], [-1.553, 2.69, -0.294], [-3.106, 5.38, -0.294], [3.106, 0.0, -0.294], [1.553, 2.69, -0.294], [0.0, 5.38, -0.294], [6.212, 0.0, -0.294], [4.659, 2.69, -0.294], [3.106, 5.38, -0.294], [3.106, 7.173, 0.294], [6.212, 1.793, 0.294], [4.659, 4.483, 0.294], [-3.106, 7.173, 0.294], [0.0, 1.793, 0.294], [-1.553, 4.483, 0.294], [0.0, 7.173, 0.294], [3.106, 1.793, 0.294], [1.553, 4.483, 0.294], [3.106, 7.173, 2.193], [6.212, 1.793, 2.193], [4.659, 4.483, 2.193], [-3.106, 7.173, 2.193], [0.0, 1.793, 2.193], [-1.553, 4.483, 2.193], [0.0, 7.173, 2.193], [3.106, 1.793, 2.193], [1.553, 4.483, 2.193], [0.0, 0.0, 2.781], [-1.553, 2.69, 2.781], [-3.106, 5.38, 2.781], [3.106, 0.0, 2.781], [1.553, 2.69, 2.781], [0.0, 5.38, 2.781], [6.212, 0.0, 2.781], [4.659, 2.69, 2.781], [3.106, 5.38, 2.781], [-0.005, 0.001, 4.676], [-1.558, 2.688, 4.678], [-3.11, 5.384, 4.675], [3.108, 0.005, 4.68], [1.552, 2.696, 4.677], [0.002, 5.383, 4.68], [6.211, 0.001, 4.686], [4.656, 2.695, 4.68], [3.103, 5.385, 4.682], [3.107, 7.174, 5.283], [6.204, 1.795, 5.273], [4.655, 4.489, 5.274], [-3.108, 7.179, 5.264], [0.002, 1.794, 5.264], [-1.556, 4.486, 5.255], [-0.002, 7.174, 5.277], [3.102, 1.8, 5.274], [1.555, 4.486, 5.282], [-1.558, 4.486, 7.14], [0.003, 1.794, 7.154], [-3.107, 7.184, 7.153], [3.099, 1.807, 7.171], [4.656, 4.497, 7.173], [6.196, 1.796, 7.179], [1.556, 4.489, 7.189], [-0.002, 7.172, 7.186], [3.109, 7.177, 7.195], [-1.547, 2.695, 7.722], [1.553, 8.071, 7.76], [-0.016, 5.365, 7.756], [-3.098, 5.395, 7.745], [3.093, 0.015, 7.756], [4.641, 2.71, 7.768], [0.013, 0.013, 7.772], [1.542, 2.69, 7.784], [3.11, 5.382, 7.801], [7.763, 2.688, 9.596], [-3.074, 5.417, 9.628], [-0.045, 5.348, 9.662], [3.104, 0.022, 9.647], [1.552, 8.07, 9.679], [1.527, 2.691, 9.682], [4.637, 2.73, 9.679], [0.041, 0.019, 9.677], [3.119, 5.374, 9.724], [6.202, 1.858, 10.179], [-0.038, 7.136, 10.186], [1.525, 4.494, 10.306], [3.175, 7.172, 10.315], [-1.59, 4.435, 10.305], [3.09, 1.816, 10.324], [4.733, 4.521, 10.322], [-3.074, 7.184, 10.332], [-0.041, 1.82, 10.338], [6.15, 0.034, 11.805], [8.641, 0.37, 12.484], [6.388, 4.293, 12.48], [0.998, 5.494, 12.632], [4.722, 5.901, 12.69], [7.004, 1.984, 12.705], [1.95, 3.414, 12.745], [-0.348, 3.098, 12.708], [3.246, 1.509, 12.722], [-0.488, 7.44, 12.792], [-2.727, 7.148, 12.843], [4.649, 3.167, 13.566], [-1.156, 5.136, 13.6], [1.118, 1.157, 13.584], [2.42, 7.103, 13.591], [3.098, 4.974, 13.975], [5.375, 1.0, 13.946], [4.684, 7.244, 14.607], [7.052, 3.198, 14.654], [0.32, 6.671, 14.788], [2.625, 2.666, 14.846], [0.762, 4.247, 14.87], [5.419, 4.97, 14.917], [3.133, 0.24, 14.919], [7.666, 0.894, 14.974], [2.537, 6.563, 15.858], [4.868, 2.531, 15.844], [-1.376, 5.135, 15.89], [0.952, 1.096, 15.868], [-0.541, 2.775, 16.048], [-2.879, 6.821, 16.022], [3.201, 4.416, 16.16], [5.531, 0.368, 16.12], [6.213, 4.03, 16.904], [8.55, -0.031, 16.91], [0.68, 5.521, 16.892], [2.998, 1.507, 16.894], [1.469, 3.251, 17.143], [-0.838, 7.257, 17.136], [6.948, 1.882, 17.173], [4.631, 5.89, 17.178], [-0.85, 3.938, 18.037], [-3.164, 7.976, 18.017], [1.762, 7.548, 18.022], [4.112, 3.524, 18.028], [2.438, 5.255, 18.368], [4.784, 1.232, 18.3], [-0.135, 1.668, 18.293], [-2.464, 5.696, 18.339], [3.971, 7.362, 19.152], [6.289, 3.359, 19.166], [0.139, 5.928, 19.159], [2.484, 1.921, 19.125], [1.003, 3.613, 19.385], [-1.318, 7.656, 19.336], [4.711, 5.243, 19.457], [7.035, 1.229, 19.388], [-1.767, 4.832, 20.422], [0.721, 0.837, 20.237], [2.102, 6.444, 20.351], [4.542, 2.304, 20.346], [3.022, 4.013, 20.452], [5.318, 0.148, 20.489], [-0.891, 2.745, 20.431], [-3.235, 6.754, 20.455]]}}], "notes_on_the_results": {"notes": ["the search could add or remove atoms at the chemical potentials given, as if from a reservoir, and the interface energy includes what that gained; had the two crystals been their only source, with pure elements left over, the same cells would give 2.86 J/m², or less if those elements reacted in turn"]}, "run_times": ["structure search with the learned potential PET-MAD (250 atoms): 1,386 s on 16 vCPUs (AMD EPYC).", "r²SCAN relaxation in our DFT code (250 atoms): 729 s on 16 vCPUs (Intel Xeon).", "r²SCAN single point in our DFT code (250 atoms): 5,289 s on 16 vCPUs (Intel Xeon)."]}